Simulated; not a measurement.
{"formula": "Zr3Ru4Sn", "space_group": "R-3m", "property": "Mössbauer parameters", "of": {"nucleus": "99Ru"}, "method": {"name": "r²SCAN", "program": "dft", "known_error": "In our tests its isomer shifts missed 11 measured ones by 0.06 mm/s on average, of a range of 1.9."}, "notes": ["The parameters are for atoms at rest. Velocities are for the γ ray of 89.4 keV. The coupling is eQVzz, for the excited level's tabulated quadrupole moment Q of +231 mb (Stone, IAEA, INDC(NDS)-0833, 2021). A site's number counts its element's sites in the structure's order.", "The isomer shift is against Ru metal, from the density at the nucleus by a straight line that is fitted to the measured shifts of 11 sites. Four of those are complex ions, which we calculated in salts of our own choice. We haven't compared this nucleus's calculated couplings with measured ones.", "Spin–orbit coupling is left out, which can move the gradients at and beside Sn. In our tests it moved some heavy elements' by next to nothing, and Bi's in Bi₂Se₃ by over half.", "The remaining notes are on the crystal's structure and ground state.", "In an intermetallic compound, boride, carbide or silicide of a transition metal, the gap in r²SCAN can be too wide as well as too narrow."], "structure": {"cell": {"a": 4.578, "c": 22.55}, "sites": [["Zr", "3a", 0, 0, 0], ["Zr", "6c", 0, 0, 0.247], ["Ru", "6c", 0, 0, 0.1227], ["Ru", "6c", 0, 0, 0.3736], ["Sn", "3b", 0, 0, 0.5]], "relaxed_in": "r²SCAN", "starting_structure": "a calculated one from the Alexandria database"}, "values": {"sites": {"Ru1": {"isomer_shift_mm_per_s": -0.39, "quadrupole_coupling_mm_per_s": 0.13, "Vzz_1e21_V_per_m2": 1.62, "asymmetry": 0, "Vzz_axis": "along c (towards a neighbouring Zr)"}, "Ru2": {"isomer_shift_mm_per_s": -0.2, "quadrupole_coupling_mm_per_s": -0.09, "Vzz_1e21_V_per_m2": -1.18, "asymmetry": 0, "Vzz_axis": "along c (along its bonds to Sn and Zr)"}}, "mean_isomer_shift_mm_per_s": -0.3}, "ground_state": {"method": "r²SCAN", "program": "dft", "energy_above_hull_meV_per_atom": 1, "magnetic_order": "none"}, "notes_on_the_results": {"notes": ["By Löwdin's projections, Ru1's d orbitals hold 7.52 electrons, and dxy + dx²−y² − (dxz + dyz)/2 − dz² is +0.03, with z along the axis of Vzz; Ru2's d orbitals hold 7.42 electrons, and dxy + dx²−y² − (dxz + dyz)/2 − dz² is −0.01, with z along the axis of Vzz. These counts move charge from anions to cations, so they compare only between sites with like neighbours, and to about 0.03 electron. A positive imbalance makes Vzz more positive, but uneven p orbitals, which aren't counted, often outweigh it."]}, "run_times": {"this_property": ["r²SCAN single point with electric field gradients (8 atoms, 256 k-points): 9 s on 4 vCPUs (AMD EPYC).", "r²SCAN single point (8 atoms, 256 k-points): 11 s on 4 vCPUs (AMD EPYC).", "Together these used 80 vCPU-seconds."]}}